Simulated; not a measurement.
{"formula": "Ni2RhPtSi2", "space_group": "P4mm", "property": "electric field gradients and quadrupole couplings", "method": {"name": "r²SCAN", "program": "our DFT code", "known_error": "These runs use's own PAW data, which differ from the ground state's."}, "notes": ["The gradients are for atoms at rest. Vzz is the tensor's principal value of largest size. A coupling is the size of eQVzz/h, for the isotope's tabulated quadrupole moment Q (Stone, IAEA, INDC(NDS)-0833, 2021). A site's number counts its element's sites in the structure's order.", "Spin–orbit coupling is left out, which can move the gradients at and beside Pt. In our tests it moved some heavy elements' by next to nothing, and Bi's in Bi₂Se₃ by over half.", "We haven't compared a gradient at Pt with measurement, so the known error doesn't cover it."], "caution": "Some of these results are doubtful; see the notes after them.", "values": {"sites": {"Ni": {"Vzz_1e21_V_per_m2": 1.89, "asymmetry": 0.55, "isotope": "61Ni", "quadrupole_coupling_size_MHz": 7.39, "highest_NQR_line_MHz": 3.88}, "Rh": {"Vzz_1e21_V_per_m2": -3.76, "asymmetry": 0.0}, "Pt": {"Vzz_1e21_V_per_m2": -15.3, "asymmetry": 0.0, "Vzz_axis": "along c (towards a neighbouring Si)"}, "Si1": {"Vzz_1e21_V_per_m2": -2.8, "asymmetry": 0.0}, "Si2": {"Vzz_1e21_V_per_m2": -1.69, "asymmetry": 0.0}}}, "structure": {"cell": {"a": 3.499, "c": 6.042}, "sites": [["Ni", "2c", 0.5, 0, 0], ["Rh", "1a", 0, 0, 0.3617], ["Pt", "1b", 0.5, 0.5, 0.6391], ["Si", "1a", 0, 0, 0.7497], ["Si", "1b", 0.5, 0.5, 0.2473]], "relaxed_in": "r²SCAN", "starting_structure": "a calculated one from the Open Quantum Materials Database"}, "ground_state": {"method": "r²SCAN", "program": "our DFT code", "energy_above_hull_meV_per_atom": 0, "magnetic_order": "none"}, "notes_on_the_results": {"notes": ["By Löwdin's projections in our DFT code, Pt's d orbitals hold 9.03 electrons, and dxy + dx²−y² − (dxz + dyz)/2 − dz² is +0.05, with z along the axis of Vzz. These counts move charge from anions to cations, so they compare only between sites with like neighbours, and to about 0.03 electron. A positive imbalance makes Vzz more positive, but uneven p orbitals, which aren't counted, often outweigh it.", "The gradient at Pt is what is left of large parts that cancel.", "The gradient at Ni is less sure than the known error says. In our repeats of gradients over 0.3 × 10²¹ V/m² that passed our other checks, our DFT code's and VASP's sizes differed by over a quarter at 17 of 48 sites of Ni, against 4% of the sites of most other elements.", "At Ni, Rh, Si1 and Si2, a coarser mesh of k-points may change the gradient by up to a quarter, or by 0.04 × 10²¹ V/m² where it is small."]}, "run_times": {"this_property": ["Our DFT code, r²SCAN single point with electric field gradients (6 atoms, 5,202 k-points): 49 s on 4 vCPUs (Intel Xeon).", "Our DFT code, r²SCAN single point with electric field gradients on a coarser k-mesh as a check (6 atoms, 2,366 k-points): 18 s on 4 vCPUs (Intel Xeon).", "Our DFT code, r²SCAN single point (6 atoms, 1,152 k-points): 22 s on 4 vCPUs (AMD EPYC).", "Together these used 5.9 vCPU-minutes."]}}